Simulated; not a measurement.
{"formula": "SmOF", "space_group": "R-3m", "property": "point defect", "of": {"defect": "Hf on Sm's site"}, "method": {"name": "r²SCAN supercell at one k-point, searched from several starting structures in PBEsol, relaxed in VASP, given its energies by single points in our DFT code, corrected for its size, and set against HSE06's band edges", "program": "VASP 6.6.1 for the supercells' structures, with our DFT code for their energies, our DFT code for the band edges and the permittivity, and pydefect 0.10.1 for the correction", "known_error": "Twenty donors' levels were 0.15 eV from measured ones on average, but the seven deeper than 0.1 eV were 0.4 off and the worst 1.4; formation energies were 0.5 eV off for Schottky and Frenkel pairs, nearly all in halides, and a like calculation of neutral oxygen vacancies was 0.8 eV off. All those tests but the oxygen vacancies' had VASP's energies for the supercells, and not our DFT code's. The cells weren't relaxed again in our DFT code, which would usually change the energies only slightly."}, "notes": ["Charges from +1 to −1 were calculated, in a supercell of 66 atoms whose images lie 10.3 Å apart. There, at one mean-value k-point, away from Γ, VASP relaxed ten defect structures with PBEsol, and then, with r²SCAN, the best at each charge that the defect held. A relaxation stops, often at its first step in the second functional, once it is predicted to gain under 4 meV more in the first or 8 meV in the second, and that gain is counted. One that runs out of steps may have up to 50 meV left. The size correction (after Kumagai and Oba) uses a static permittivity of 11.7 to 12.7 by axis.", "Aligned by the mean electrostatic potential, HSE06's valence-band top lies 0.71 eV below r²SCAN's, and its conduction-band bottom 0.40 eV above r²SCAN's, whose gap is 5.13 eV with the supercell's settings. The 4f electrons of Sm are held in the core, so any band edge, level or trapping that they would bring is left out. Unless it is said below, a deep level stays put while those edges move, so its depth changes by that edge's shift.", "The competing phases have Sm only as trivalent, so a real phase with another valence could raise the defect's least cost.", "Where Hf has a partly filled d or f shell, its levels are less sure, since r²SCAN misplaces such a shell.", "Each charge's spin was chosen at a k-point that splits degenerate levels, and in PBEsol unless another came close there, so a higher one may be the true one. Only the nearest neighbours are listed, so longer bonds may be left out. HSE06 often makes so wide a gap too narrow, by a few tenths of an eV or, in the widest, by over 2 eV, so levels may lie further from one edge or both than is given, and one just inside the true gap may be missed. The edges' error also passes into the formation energies of charged states, and of those with a shallow or localised carrier.", "Spin–orbit coupling is left out, though it is strong in the 5d shell of Hf, so any level or spin that involves that shell is less sure.", "The remaining notes are on the crystal's structure and ground state.", "Sm is calculated as trivalent, with its 4f electrons held in the core, so their moment and levels are left out. Its PAW file is pslibrary's, regenerated with an added f projector that was set by agreement with VASP.", "Sm's empty 4f level may really lie below the conduction band, and narrow the gap.", "The gap in r²SCAN is usually too narrow, unless a real 4f level lies inside it."], "caution": "Some of these results are doubtful; see the notes after them.", "values": {"host_band_gap_eV": 6.24, "stable_charges": null, "transition_levels": [{"charges": "+1/0", "above_valence_band_eV": null, "below_conduction_band_eV": null}], "formation_energy_with_fermi_level_at_valence_band_top_eV": {"+1": -3.78, "0": null}, "formation_energy_with_fermi_level_in_mid_gap_eV": -0.66, "growth_for_these_energies": {"favours_the_defect": "most", "chemical_potentials_from_elements_at_0_K_eV": {"Hf": -0.06, "Sm": -1.22}, "in_equilibrium_with": ["solid SmF₃ from the Materials Project", "solid HfO₂ from the Materials Project", "solid Hf₆O (structure by analogy)"]}}, "structure": {"cell": {"a": 3.898, "c": 19.401}, "sites": [["Sm", "6c", 0, 0, 0.2419], ["O", "6c", 0, 0, 0.1215], ["F", "6c", 0, 0, 0.3697]], "relaxed_in": "r²SCAN", "starting_structure": "a calculated one from the Materials Project"}, "ground_state": {"method": "r²SCAN", "program": "our DFT code", "energy_above_hull_meV_per_atom": 0, "magnetic_order_without_4f_moments": "none"}, "notes_on_the_results": {"notes": ["The formation energies and levels are from single points in our DFT code with r²SCAN, at the same k-point, on the structures that VASP relaxed: the perfect cell's and the defect's at charges of +1, 0 and −1. The elements' energies are our DFT code's too, as the chemical potentials are. The structures, the spins, the orbitals that decide which states count and the trapped electron's binding are VASP's. So are r²SCAN's own gap and band edges above. Our DFT code holds the 4f electrons of Sm in the core too, with an f projector that was set by agreement with VASP.", "The level (+1/0) isn't settled: at a charge of 0, the search for a trapped electron found only one that has at most a quarter of its orbital on any one atom, and whose depth this method can't give. Such a carrier can still be a small polaron that one atom shares with its neighbours. By r²SCAN or r²SCAN+rVV10, with the self-interaction taken out, most that we examined had over two thirds of their orbital on seven atoms.", "At a charge of +1, it has 4 O at 2.03 to 2.06 Å and 4 F at 2.45 to 2.61 Å, where Sm had 4 O at 2.33 Å and 4 F at 2.49 Å. At a charge of −1, it has 4 O at 2.00 to 2.09 Å and 2 F at 2.26 to 2.45 Å, where Sm had 4 O at 2.33 Å and 4 F at 2.49 Å (of which 2 F are now 2.71 to 2.77 Å away).", "These further numbers aren't settled. A state at a charge of 0 isn't counted, since a carrier might trap itself more deeply. If it is counted, then by r²SCAN's own states, at +1, 0 and −1, (+1/0) lies 0.86 eV below the conduction-band bottom, and (0/−1) lies 0.69 eV below the conduction-band bottom. At a charge of 0 the search for a trapped electron found one that is bound by 1.08 eV, but only 16% of it lies on its leading atom. The distortion that traps the electron costs 1.11 eV, so that its light would peak at 4.04 eV.", "At a charge of −1, but for the move of the conduction-band bottom to HSE06's, electrons are bound hardly more deeply than in the perfect crystal, if at all, and may lie on the host. So that charge isn't counted. Whether a charge more negative than 0 is stable isn't known, since that turns on an energy that this method can't give.", "These numbers aren't settled, and are only for information. The charges that came out stable are +1 and −1. With the Fermi level at the valence-band top, the formation energy came out at 2.35 eV or less at a charge of 0 and 7.15 eV at −1. A bound isn't a run's energy, but that of the next charge with a weakly bound carrier added. Counted from the valence-band top, the runs put the level (+1/−1) at 5.46 eV.", "F₂ and O₂ are taken as no richer than at 1000 K and 1 bar, and all else is at 0 K. With the Fermi level less than 3.78 eV above the valence-band top its energy is below zero, so it would form until it had pushed the Fermi level back."]}, "run_times": {"this_property": ["Our DFT code, r²SCAN single point (6 atoms, 108 k-points): 3 s on 4 vCPUs (Intel Xeon 6975P-C).", "Our DFT code, HSE06 single point with band energies (6 atoms, 64 k-points, bands at 2 k-points): 18 s on 16 vCPUs (Intel Xeon).", "Our DFT code, r²SCAN single point with band energies (6 atoms, 256 k-points, bands at 4 k-points): 9 s on 4 vCPUs (Intel Xeon Platinum 8259CL).", "Our DFT code, r²SCAN DFPT Γ-point phonons, permittivity and Born charges with their ground state (6 atoms, 108 k-points): 70 s on 4 vCPUs (AMD EPYC).", "pydefect, finite-size charge corrections, 18 runs: 2 to 4 s each on 4 vCPUs (AMD EPYC), summing to 51 s.", "Our DFT code, r²SCAN single point, 4 runs (66 atoms, 1 k-point): from 9 s to 31 s (spin-polarised) on 16 vCPUs (Intel Xeon), summing to 71 s.", "Its runs, timed or not, include those on the perfect crystal, and any on an element, but not those behind its hull of competing phases."]}}